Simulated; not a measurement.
{"material": "amorphous SiO₂/largely crystalline HfO₂ with an oxide layer of 50% Dy and 50% Hg", "family": "dipole layers between amorphous silica and largely crystalline hafnia", "design": {"dopant": "Hg", "codopant": "Dy", "share": 50}, "added_cations_1e14_per_cm2": {"Dy": 3.63, "Hg": 3.63}, "method": "Learned potentials made this structure. NEP89 quenched the two films, and PET-MAD relaxed them, and then, with every mass set to 25 u, melted the middle of the stack at 5000 K, held it at 3200 K for 4.5 ps, cooled it to 1400 K in 9 ps and then to 100 K, and relaxed it. r²SCAN in our DFT code at 500 eV (PAW, Γ point, dipole correction) then relaxed it for up to 12 steps, towards 0.12 eV/Å. Atoms tagged 0 stayed where the potentials put them, and those tagged 2 moved as one body. The undoped stacks' and crystalline oxides' values were calculated beforehand in our DFT code, with the same PAW files. A threshold shift is the vacuum step of a blank, which is the same stack with a layer of HfO₂, less this stack's. The learned potential is poor for open 4f shells, so it melted Y in place of Dy, and only the DFT relaxation tells the two apart. There Dy is trivalent, with its 4f electrons held in the core, so their levels are left out of the gap.", "check_against_measurements": "This method missed its check: for six elements, differences between mean shifts were 0.32 V off, where 0.25 was allowed and predicting no change gives 0.44. That supports a large change's direction, and not its size. The other quantities are unchecked. Measured with Dy alone, in other stacks: about −0.25 V from a 1 nm cap, of which an unknown share reached the interface (Van Elshocht et al., Journal of Vacuum Science and Technology B 27, 209, 2009). No measured shift was compared for Hg.", "limits": "There is no silicon channel, gate metal or fixed charge, and the layer was put at the interface by hand. The potentials have no explicit long-range electrostatics. PET-MAD's energies favour large dipoles more than r²SCAN's do, so it probably exaggerates differences between layers. The slab's free faces can set its gap. The melt's height is fixed by an assumed volume for each oxide, which the added thickness mostly repeats.", "note": "This is one small glass. Its step scatters from glass to glass by 0.6 to 1.2 V, depending on the layer, so only the mean of many is a prediction. A state's shares are as our DFT code divides it among the atoms, and another division would give other shares.", "caution": "Some of these results are doubtful; see the notes after them.", "zero_of_the_shifts": "The blank only adds HfO₂ to HfO₂, which should shift nothing, yet its vacuum step lies 0.26 ± 0.05 V from that of the stack with no layer, for an unknown cause. So the zero of these shifts is unsure by about that much, and those from the blank were mostly more negative than the measured ones.", "left_out_of_the_mean_because": "the gap was under 0.2 eV", "r2SCAN": {"vacuum_step_hafnia_less_silica_eV": -0.448, "slab_gap_eV": 0.008, "highest_filled_state_shares": {"Si": 0.0, "O": 0.93, "Hf": 0.06, "Hg": 0.01, "Dy": 0.0}, "lowest_empty_state_shares": {"Si": 0.0, "O": 0.94, "Hf": 0.05, "Hg": 0.0, "Dy": 0.0}, "threshold_shift_V": -1.33, "largest_force_left_eV_per_angstrom": 0.277, "dopants": {"Dy": {"effective_coordination_number": 5.49, "oxygen_bond_angstrom": 2.274, "share_of_its_oxygens_on_Si": 0.26, "share_of_its_oxygens_on_Hf": 0.84}, "Hg": {"effective_coordination_number": 2.45, "oxygen_bond_angstrom": 2.177, "share_of_its_oxygens_on_Si": 0.45, "share_of_its_oxygens_on_Hf": 0.73}}, "Si_O_Si_bridges": 44, "oxygens_on_one_Si": 8, "O_O_bonds": 0}, "structure_from_the_learned_potentials": {"cell_angstrom": [10.5, 10.5, 29.0], "elements": "Si O O Si O O O O O O O O O O Si O O O O Si O Si O Si O O O Si O O Si O Si Si O O O O O Si O O Si Si Si Si Si O O O O O O Si Si O O O Si Si Si Si O O O O O O Si Si O O O O O Hf O O Hf Hf O O O Hf Hf O Hf O Hf O O Hf O O O O O O O O O O Hf Hf O Hf O Hf Hf Hf O O Hf O O O O O O O O Hf O O O O O O Hf O O Hf O Hf Hf O Hf O Hf Hf Hf O O O O Hg O O Dy O Dy O O Dy Hg Dy O Hg O O O Hg", "tags": "011000001100101101111111010100100110011011101011111001101100001100000110122221121212221222111222221221211121111121112211121121211222111122212122111111111111111111", "positions_angstrom": [[5.218, 5.362, 7.885], [1.004, 6.116, 11.506], [9.274, 3.491, 9.216], [4.324, 3.213, 5.996], [1.137, 1.319, 5.812], [6.629, 0.207, 6.014], [0.399, 10.289, 7.966], [4.559, 6.758, 7.326], [3.554, 3.594, 9.638], [1.505, 4.382, 13.341], [2.836, 3.386, 5.354], [2.194, 7.564, 6.542], [0.593, 8.21, 10.05], [7.838, 1.337, 8.132], [1.998, 3.633, 9.166], [9.442, 6.08, 9.934], [4.456, 1.588, 6.125], [8.953, 9.315, 9.509], [7.025, 8.165, 12.096], [8.453, 3.355, 14.156], [5.229, 5.514, 9.485], [4.199, 10.004, 9.317], [3.264, 0.679, 9.838], [6.525, 2.883, 11.79], [0.028, 6.51, 5.394], [9.213, 1.241, 10.382], [10.154, 7.907, 7.547], [10.34, 7.011, 10.926], [5.563, 3.87, 5.12], [4.366, 4.037, 7.419], [1.753, 4.754, 11.795], [4.326, 9.26, 6.173], [7.028, 4.199, 5.822], [9.957, 4.935, 8.923], [9.493, 7.389, 12.232], [3.38, 8.829, 8.538], [7.637, 2.713, 6.03], [4.873, 9.171, 10.58], [5.558, 1.83, 12.549], [1.472, 2.885, 6.091], [5.501, 9.86, 13.141], [9.066, 9.847, 12.232], [8.455, 8.437, 12.899], [0.607, 7.782, 6.224], [4.426, 4.614, 10.574], [0.201, 0.11, 6.345], [8.583, 10.302, 10.746], [5.54, 4.148, 11.629], [9.29, 4.744, 14.204], [7.264, 3.63, 15.224], [6.105, 0.993, 15.107], [1.792, 2.91, 7.682], [9.182, 0.542, 6.033], [6.035, 9.389, 11.673], [8.311, 2.213, 9.433], [9.522, 5.233, 7.443], [6.973, 2.614, 10.248], [1.392, 3.48, 10.768], [10.381, 8.952, 8.779], [7.81, 1.194, 6.53], [5.103, 0.162, 6.566], [3.623, 8.076, 7.113], [1.099, 4.977, 8.873], [6.984, 10.464, 10.891], [5.194, 0.178, 8.174], [0.514, 9.245, 5.509], [6.644, 5.122, 7.117], [0.252, 3.848, 5.617], [9.777, 5.136, 5.856], [5.168, 0.841, 13.8], [3.305, 5.228, 11.558], [8.309, 4.967, 5.134], [7.252, 4.151, 20.205], [5.49, 8.432, 22.055], [5.491, 5.713, 21.871], [1.993, 6.968, 23.453], [1.992, 5.714, 21.871], [6.181, 6.94, 15.702], [5.983, 2.718, 16.624], [5.488, 1.712, 23.444], [7.359, 9.339, 20.258], [3.738, 0.419, 23.809], [3.732, 9.158, 20.108], [7.239, 9.55, 22.341], [0.24, 4.305, 22.358], [1.987, 3.187, 22.062], [1.82, 8.755, 19.416], [7.236, 2.86, 23.878], [8.986, 1.712, 23.447], [8.989, 3.191, 22.066], [1.598, 1.439, 17.65], [2.799, 0.03, 16.221], [3.58, 0.947, 14.116], [7.239, 8.114, 23.875], [1.983, 0.464, 21.858], [8.994, 5.718, 21.877], [8.986, 0.465, 21.858], [1.992, 8.434, 22.054], [9.817, 3.902, 16.757], [0.237, 2.859, 23.88], [5.488, 0.461, 21.857], [7.12, 4.786, 17.669], [3.739, 4.302, 22.351], [0.994, 1.92, 19.56], [0.257, 3.961, 20.272], [5.644, 5.193, 19.334], [3.741, 8.116, 23.873], [1.92, 5.216, 19.81], [3.006, 3.224, 16.999], [8.644, 3.948, 18.769], [1.981, 6.836, 18.834], [3.815, 4.749, 20.281], [5.49, 6.966, 23.454], [7.272, 2.112, 17.99], [4.84, 6.865, 18.502], [9.14, 0.218, 16.707], [7.236, 0.418, 23.814], [3.743, 5.671, 23.826], [0.216, 8.029, 20.408], [1.441, 2.927, 15.615], [2.393, 5.237, 16.304], [3.74, 9.551, 22.337], [6.888, 6.863, 19.863], [6.229, 9.542, 17.891], [7.24, 5.671, 23.831], [0.928, 0.141, 15.376], [8.99, 8.437, 22.063], [0.698, 10.485, 19.786], [10.357, 1.79, 16.504], [5.49, 3.186, 22.059], [0.248, 5.672, 23.834], [1.986, 1.712, 23.445], [9.027, 8.522, 18.165], [5.612, 8.459, 19.459], [8.886, 7.432, 19.828], [9.366, 5.787, 18.862], [0.241, 9.552, 22.339], [0.235, 0.418, 23.814], [8.992, 6.969, 23.459], [0.57, 4.876, 15.416], [7.239, 4.305, 22.356], [1.771, 9.198, 17.443], [3.737, 2.86, 23.875], [0.244, 8.115, 23.873], [4.068, 9.17, 15.694], [4.245, 6.27, 16.177], [4.801, 3.821, 17.962], [2.169, 3.508, 18.779], [10.263, 8.833, 16.378], [4.491, 3.713, 15.475], [8.148, 0.167, 18.662], [8.349, 8.497, 14.489], [9.746, 2.077, 18.659], [8.026, 5.776, 15.963], [2.005, 0.692, 11.436], [6.191, 9.143, 15.758], [4.104, 1.495, 16.872], [3.24, 3.167, 13.849], [10.203, 6.621, 15.879], [9.402, 2.1, 14.571], [7.853, 3.123, 12.653], [0.374, 1.113, 13.292]]}, "structure_after_r2SCAN": {"cell_angstrom": [10.5, 10.5, 29.0], "elements": "Si O O Si O O O O O O O O O O Si O O O O Si O Si O Si O O O Si O O Si O Si Si O O O O O Si O O Si Si Si Si Si O O O O O O Si Si O O O Si Si Si Si O O O O O O Si Si O O O O O Hf O O Hf Hf O O O Hf Hf O Hf O Hf O O Hf O O O O O O O O O O Hf Hf O Hf O Hf Hf Hf O O Hf O O O O O O O O Hf O O O O O O Hf O O Hf O Hf Hf O Hf O Hf Hf Hf O O O O Hg O O Dy O Dy O O Dy Hg Dy O Hg O O O Hg", "tags": "011000001100101101111111010100100110011011101011111001101100001100000110122221121212221222111222221221211121111121112211121121211222111122212122111111111111111111", "positions_angstrom": [[5.218, 5.362, 7.885], [1.075, 6.104, 11.493], [9.302, 3.471, 9.213], [4.324, 3.213, 5.996], [1.137, 1.319, 5.812], [6.629, 0.207, 6.014], [0.399, 10.289, 7.966], [4.559, 6.758, 7.326], [3.562, 3.571, 9.626], [1.565, 4.339, 13.331], [2.836, 3.386, 5.354], [2.194, 7.564, 6.542], [0.623, 8.21, 10.032], [7.838, 1.337, 8.132], [2.008, 3.642, 9.155], [9.478, 6.065, 9.935], [4.456, 1.588, 6.125], [8.954, 9.294, 9.497], [7.085, 8.019, 11.98], [8.429, 3.172, 14.046], [5.256, 5.481, 9.49], [4.262, 9.945, 9.314], [3.444, 0.634, 9.96], [6.483, 2.771, 11.712], [0.028, 6.51, 5.394], [9.172, 1.226, 10.391], [10.154, 7.907, 7.547], [10.412, 6.986, 10.898], [5.563, 3.87, 5.12], [4.366, 4.037, 7.419], [1.804, 4.734, 11.782], [4.326, 9.26, 6.173], [7.028, 4.199, 5.822], [9.974, 4.921, 8.914], [9.591, 7.355, 12.223], [3.38, 8.829, 8.538], [7.637, 2.713, 6.03], [4.944, 8.969, 10.464], [5.526, 1.668, 12.414], [1.472, 2.885, 6.091], [5.514, 9.662, 13.036], [9.01, 9.795, 12.21], [8.474, 8.339, 12.816], [0.607, 7.782, 6.224], [4.448, 4.573, 10.567], [0.201, 0.11, 6.345], [8.558, 10.278, 10.719], [5.525, 4.059, 11.637], [9.287, 4.542, 14.105], [7.226, 3.439, 15.092], [6.075, 0.801, 14.945], [1.792, 2.91, 7.682], [9.182, 0.542, 6.033], [6.071, 9.222, 11.566], [8.312, 2.212, 9.418], [9.522, 5.233, 7.443], [6.933, 2.593, 10.165], [1.407, 3.48, 10.75], [10.381, 8.952, 8.779], [7.81, 1.194, 6.53], [5.103, 0.162, 6.566], [3.623, 8.076, 7.113], [1.119, 4.987, 8.855], [6.958, 10.381, 10.843], [5.194, 0.178, 8.174], [0.514, 9.245, 5.509], [6.644, 5.122, 7.117], [0.252, 3.848, 5.617], [9.777, 5.136, 5.856], [5.152, 0.656, 13.631], [3.346, 5.212, 11.551], [8.309, 4.967, 5.134], [7.139, 4.005, 19.871], [5.335, 8.333, 21.616], [5.336, 5.614, 21.431], [1.838, 6.868, 23.013], [1.837, 5.615, 21.431], [6.154, 6.69, 15.484], [5.92, 2.426, 16.372], [5.333, 1.613, 23.004], [7.235, 9.118, 19.888], [3.583, 0.32, 23.369], [3.569, 9.044, 19.685], [7.084, 9.451, 21.902], [0.085, 4.206, 21.919], [1.832, 3.088, 21.622], [1.717, 8.388, 19.059], [7.082, 2.76, 23.439], [8.832, 1.613, 23.007], [8.835, 3.091, 21.626], [1.571, 0.977, 17.597], [2.742, -0.256, 16.009], [3.558, 0.7, 13.937], [7.084, 8.015, 23.435], [1.828, 0.364, 21.418], [8.839, 5.619, 21.437], [8.832, 0.366, 21.418], [1.837, 8.335, 21.615], [9.764, 3.607, 16.643], [0.083, 2.76, 23.44], [5.333, 0.362, 21.417], [6.9, 4.535, 17.451], [3.585, 4.203, 21.911], [1.008, 1.454, 19.422], [-0.079, 4.047, 19.795], [5.491, 4.982, 19.115], [3.586, 8.016, 23.434], [1.712, 5.123, 19.398], [2.975, 2.934, 16.918], [8.583, 3.582, 18.527], [2.463, 6.626, 18.407], [3.614, 4.608, 19.889], [5.336, 6.867, 23.014], [7.337, 1.978, 17.762], [4.736, 6.682, 18.203], [9.068, 0.002, 16.475], [7.082, 0.318, 23.374], [3.588, 5.571, 23.386], [0.307, 6.94, 19.616], [1.42, 2.637, 15.55], [2.377, 4.936, 16.226], [3.586, 9.451, 21.898], [6.739, 6.708, 19.45], [6.161, 9.371, 17.581], [7.086, 5.572, 23.392], [0.878, -0.077, 15.185], [8.836, 8.338, 21.624], [0.387, 9.892, 19.694], [10.327, 1.516, 16.373], [5.335, 3.087, 21.62], [0.093, 5.572, 23.394], [1.832, 1.613, 23.006], [9.006, 8.337, 17.929], [5.478, 8.353, 19.136], [8.734, 7.156, 19.468], [8.79, 5.628, 18.118], [0.087, 9.453, 21.9], [0.08, 0.318, 23.375], [8.838, 6.87, 23.02], [0.548, 4.645, 15.322], [7.085, 4.205, 21.916], [1.636, 8.876, 17.156], [3.583, 2.761, 23.435], [0.09, 8.016, 23.433], [3.994, 8.898, 15.471], [4.22, 5.956, 15.872], [4.773, 3.486, 17.842], [1.96, 3.18, 18.65], [10.157, 8.619, 16.055], [4.421, 3.41, 15.333], [8.142, -0.042, 18.43], [8.329, 8.34, 14.406], [9.757, 1.718, 18.561], [8.013, 5.573, 15.877], [1.994, 0.594, 11.359], [6.125, 8.876, 15.486], [4.03, 1.202, 16.701], [3.03, 2.789, 13.701], [10.23, 6.375, 15.769], [9.354, 1.902, 14.468], [7.836, 2.942, 12.552], [0.282, 1.024, 13.118]]}, "notes_on_the_results": {"known_limit": "Where our DFT code holds a lanthanide's 4f shell in the core, it uses pslibrary's PAW files with an added f projector. That projector was set by agreement with VASP, so a repeat in VASP isn't wholly independent. "}, "run_times": ["melt and quench of 2 cells with the learned potential PET-MAD, 64 runs (162 atoms): 2,277 to 5,205 s each on 4 vCPUs (AMD EPYC, Intel Xeon).", "r²SCAN relaxation in our DFT code, 122 runs (162 atoms): 187 to 1,549 s each on 16 vCPUs (AMD EPYC, Intel Xeon).", "HSE06 single point in our DFT code, 3 runs (162 atoms): 560 to 1,473 s each on 16 vCPUs (AMD EPYC, Intel Xeon)."]}